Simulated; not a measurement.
{"formula": "CdSc2Se4", "space_group": "Fd-3m", "property": "surface energy and band edges", "of": {"face": "(1 1 0)", "terminations": ["Se, with Sc at 0.15 Å beneath it as cut", "CdScSe2, with Se at 1.83 Å beneath it as cut"]}, "method": {"name": "r²SCAN+rVV10 on a slab", "program": "dft"}, "notes": ["The cut breaks 9.0 Sc–Se (2.70 Å) and 2.2 Cd–Se (2.62 Å) bonds per nm², for the two new faces together.", "The slab's two sides differ, so its energy and stress are their means, and any pair of numbers is in the order of the terminations.", "The slab is bare and stoichiometric. A learned potential (PET-OMat) chose its cut."], "caution": "Some of these results are doubtful; see the notes after them.", "values": {"mean_surface_energy_J_per_m2": null, "ionisation_energy_eV": null, "electron_affinity_eV": null}, "structure": {"origin_choice": 2, "cell": {"a": 11.229}, "sites": [["Cd", "8a", 0.125, 0.125, 0.125], ["Sc", "16d", 0.5, 0.5, 0.5], ["Se", "32e", 0.2596, 0.2596, 0.2596]], "relaxed_in": "r²SCAN+rVV10", "starting_structure": "a calculated one from the Materials Project", "slab": {"atoms": 70, "thickness_A": 19.9, "surface_cell": {"a": 7.94, "b": 11.23, "gamma": 90.0}}}, "ground_state": {"method": "r²SCAN+rVV10", "program": "dft", "energy_above_hull_meV_per_atom": 0, "magnetic_order": "none"}, "notes_on_the_results": {"notes": ["As cut, the slab has an electric field inside, from a polar cut or from charge that passes between its sides, and it wasn't relaxed. Another termination of this face needn't have one. Such a field tilts a slab's levels, and makes its energy depend on its thickness. So its figures are unreliable, and none is given as a value.", "The remaining notes are on the crystal's structure and ground state.", "At its size, the gap in r²SCAN+rVV10 is typically 20 to 40% too narrow, by our tests, and can be under half the real one."], "on_the_method": {"known_error": "None applies, since it gives no value."}}, "run_times": {"this_property": ["The learned potential PET-OMat, first guess at the structure, which DFT may not use (14 atoms): 9 s on 4 vCPUs (Intel Xeon).", "The learned potential PET-OMat, screening and relaxations of candidate slabs, 3 runs (at most 128 atoms): from 1.8 min (1 face) to 7.0 min (8 faces) on 16 vCPUs (AMD EPYC), summing to 11 min.", "r²SCAN+rVV10 single point, 8 runs: from 30 s (14 atoms, 108 k-points) to 9.2 min (42 atoms, 49 k-points, cell with vacuum) on 4 vCPUs, summing to 23 min.", "r²SCAN+rVV10 single point, 15 runs: from 29 s (56 atoms, 6 k-points, cell with vacuum) to 4.2 min (84 atoms, 8 k-points, cell with vacuum) on 16 vCPUs, summing to 23 min.", "r²SCAN+rVV10 single point (28 atoms, 336 k-points): 6 s on one H100 GPU.", "r²SCAN+rVV10 relaxation in a fixed cell, 5 runs (6 k-points, cell with vacuum): from 46 s (42 atoms, 8 steps) to 2.0 min (56 atoms, 10 steps) on 16 vCPUs (AMD EPYC), summing to 7.0 min.", "r²SCAN+rVV10 relaxation in a fixed cell (84 atoms, 6 k-points, cell with vacuum, 7 steps): 9 s on one H100 GPU.", "r²SCAN+rVV10 single point with band energies (84 atoms, 8 k-points, bands at 14 k-points, cell with vacuum): 10 s on one H100 GPU.", "r²SCAN+rVV10 single point with band energies (14 atoms, 4×4×4 k-mesh, bands at 1 k-point): 17 s on 4 vCPUs (Intel Xeon Platinum 8259CL).", "r²SCAN+rVV10 single point with band energies, 2 runs (12 k-points, bands at 14 k-points, cell with vacuum): 1.9 min (70 atoms) and 2.1 min (84 atoms) on 16 vCPUs (AMD EPYC).", "HSE06 single point (14 atoms, 4×4×4 k-mesh): 27 s on 16 vCPUs (AMD EPYC).", "HSE06 single point, 3 runs (6 k-points, cell with vacuum): from 3.1 min (42 atoms) to 6.5 min (56 atoms) on 16 vCPUs (AMD EPYC), summing to 16 min.", "Together these used 18 vCPU-hours and 26 s of an H100.", "These runs were for 6 cuts of its faces together."]}}